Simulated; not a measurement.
{"formula": "Ba6Co2ON6", "space_group": "R-3", "property": "magnetic ground state among collinear orders", "method": {"name": "r²SCAN", "program": "dft", "known_error": "On metals of V to Ni other than oxides and halides in our tests, it told rightly whether a magnet has a net moment or is an antiferromagnet in 82 of 96, made strong magnets' net moments 14% too large on average, and gave moments to 13 of 22 that have no magnetic order. Its competing phases and elements may have used one too. Put on one zero, their energies agreed within 0.13 meV per atom in nine of ten, but about one magnetic run in fifty ended in another state."}, "notes": ["The moments are spins alone, and a site's is that within a sphere whose radius is about 0.4 of its atom's shortest bond.", "The polarisation is averaged over about 0.1 eV.", "In our tests r²SCAN made most magnetic metals' net moments too large, a few by over half. A weak moment can be several times too large, and even a large one may not be real."], "caution": "Some of these results are doubtful; see the notes after them.", "structure": {"cell": {"a": 7.941, "c": 17.164}, "sites": [["Ba", "18f", 0.0173, 0.4169, 0.7491], ["Co", "6c", 0, 0, 0.248], ["O", "3a", 0, 0, 0], ["N", "18f", 0.0059, 0.219, 0.247]], "relaxed_in": "r²SCAN", "starting_structure": "a calculated one from the Open Quantum Materials Database"}, "values": {"magnetic_order": "ferromagnetic", "kind_of_order_is_decided_in_this_method": false, "net_moment_μB_per_formula_unit": 6.0, "magnetisation_T": 0.22, "site_moments_μB": {"Ba": 0.03, "Co": 1.48, "O": 0.03, "N": 0.19}, "spin_polarisation_at_fermi_level_percent": 97, "whole_band_gap_of_the_insulating_spin_eV": 1.79, "list_of_orders": [{"order": "parallel spins", "energy_meV_per_magnetic_atom": 0}, {"order": "spins opposed in none of the Co–Co pairs at 5.34 Å, all at 5.38 Å, half at 5.43 Å and none at 5.46 Å", "energy_meV_per_magnetic_atom": 9.3}, {"order": "spins opposed in all of the Co–Co pairs at 5.34 Å, all at 5.38 Å, all at 5.43 Å and all at 5.46 Å", "energy_meV_per_magnetic_atom": 39}, {"order": "spins opposed in none of the Co–Co pairs at 5.34 Å, half at 5.38 Å, half at 5.43 Å and none at 5.46 Å", "energy_meV_per_magnetic_atom": 42}]}, "ground_state": {"method": "r²SCAN", "program": "dft", "energy_above_hull_meV_per_atom": 35}, "notes_on_the_results": {"notes": ["By their coarse meshes of k-points, the list's energies can be several meV off.", "The magnetic order is undecided, since the lowest states are too close to rank with confidence. One of them has opposed spins and no net moment, and the values are for another.", "No state is clearly lower than this one, of those found from 24 collinear starts. The list's distances and energies, per Co, are from rougher runs with fewer k-points, on one structure close to the final one. With the two compared states relaxed and with the full k-points, the best other state (spins opposed in none of the pairs at 5.34 Å, none at 5.38 Å, all at 5.43 Å and all at 5.46 Å) lies 0.2 meV per Co lower. That is so slight that parallel spins are shown by convention. The best other state turns over less often than the simplest orders do, as with two layers up and two down. Against parallel spins, one of the simplest lies at +33 meV per Co with the full k-points, and any that had only a rougher run may lie lower. The list leaves out further states, from +47 up.", "A distortion to a lower symmetry strains the crystal by up to 0.5% and shifts atoms by up to 0.03 Å, which is averaged out in the structure that is given.", "The ground state's Fermi level lies about 0.9 eV above a gap of about 0.4 eV, with 2 electrons between them for every 15 atoms. It is a half-metal, with its gap in the minority spin.", "Without a U, r²SCAN may turn an insulating nitride with moments into a metal: in our tests HSE06 opened a gap of over 0.3 eV in 12 of 40 such metals."]}}